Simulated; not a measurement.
{"series": "dissociative adsorption, as the strain changes (reaction: Ge₂H₆(g) → GeH₃* + GeH₃*; crystal: Si; face: (001)-2×1; cover of the other sites: none; at whichever two nearby dimer atoms give the lowest path (bare Si and bare Si))", "what_changes": "the strain", "about": "These values are gathered from the members' own records, and the series may have further members that aren't given here. A pair of members is compared in the methods that have both. The methods disagree on it if two put it in opposite orders, each by more than any stated margin, and it's otherwise too close to tell if one is within that margin. Signs are counted likewise. A percentage is null where the mean size is within the margin. Agreement between methods doesn't show that they're right.", "quantities": [{"quantity": "the barrier from the lowest earlier minimum on the surface to the saddle, in eV", "methods_and_checks": ["Plane-wave PAW DFT on slabs in the DFT code, with no zero-point terms. A learned potential proposed the structures, r²SCAN+rVV10 converged them, and any other method is a single point on those. This sort of step missed our check against measurements. Against 3 measured activation energies of hydrides' and HCl's sticking on Si(001) and Ge(001), with zero-point terms added and the lowest of our mechanisms for each, r²SCAN+rVV10 was off by 0.33 eV on average (98% of their mean size), and too low in each. On the same structures the error was 0.26 eV (77%) in HSE06-D3(BJ), 0.21 eV (62%) in rev-vdW-DF2, 0.19 eV (57%) in RPBE. An apparent activation energy of sticking is only a rough measure of the saddle's energy from the gas. RPBE has no dispersion term, so can put a state that dispersion binds, as it does a large adsorbed molecule, far too high. The methods' agreement is therefore also counted without it."], "members": [{"member": "strained by −3.0% in its plane", "note": "Its own record lists a doubt.", "r²SCAN+rVV10": 0.69, "HSE06-D3(BJ)": 0.62, "rev-vdW-DF2": 0.67, "RPBE": 0.85}, {"member": "strained by −1.5% in its plane", "note": "Its own record lists a doubt.", "r²SCAN+rVV10": 0.62, "HSE06-D3(BJ)": 0.55, "rev-vdW-DF2": 0.6, "RPBE": 0.82}, {"member": "none", "note": "Its own record lists a doubt.", "r²SCAN+rVV10": 0.62, "HSE06-D3(BJ)": 0.58, "rev-vdW-DF2": 0.6, "RPBE": 0.73}, {"member": "strained by +1.5% in its plane", "note": "Its own record lists a doubt.", "r²SCAN+rVV10": 0.65, "HSE06-D3(BJ)": 0.64, "rev-vdW-DF2": 0.64, "RPBE": 0.79}, {"member": "strained by +3.0% in its plane", "note": "Its own record lists a doubt.", "r²SCAN+rVV10": 0.59, "HSE06-D3(BJ)": 0.57, "rev-vdW-DF2": 0.56, "RPBE": 0.66}], "agreement": {"margin": 0.03, "all methods but RPBE": {"on_each_member's_sign": {"agree": 5, "disagree": 0}, "on_each_pair's_order": {"agree": 4, "disagree": 0, "too_close_to_tell": 6}}, "all methods": {"on_each_member's_sign": {"agree": 5, "disagree": 0}, "on_each_pair's_order": {"agree": 3, "disagree": 0, "too_close_to_tell": 7}}, "HSE06-D3(BJ) against r²SCAN+rVV10": {"on_each_member's_sign": {"agree": 5, "disagree": 0}, "on_each_pair's_order": {"agree": 4, "disagree": 0, "too_close_to_tell": 6}, "mean_difference": -0.042, "mean_absolute_difference_as_percent_of_the_mean_size": 6.6, "mean_absolute_difference_in_changes_between_members_as_percent_of_their_mean_size": 73.9}, "rev-vdW-DF2 against r²SCAN+rVV10": {"on_each_member's_sign": {"agree": 5, "disagree": 0}, "on_each_pair's_order": {"agree": 4, "disagree": 0, "too_close_to_tell": 6}, "mean_difference": -0.02, "mean_absolute_difference_as_percent_of_the_mean_size": 3.2, "mean_absolute_difference_in_changes_between_members_as_percent_of_their_mean_size": 17.4}, "RPBE against r²SCAN+rVV10": {"on_each_member's_sign": {"agree": 5, "disagree": 0}, "on_each_pair's_order": {"agree": 4, "disagree": 0, "too_close_to_tell": 6}, "mean_difference": 0.136, "mean_absolute_difference_as_percent_of_the_mean_size": 21.5, "mean_absolute_difference_in_changes_between_members_as_percent_of_their_mean_size": 134.8}}}, {"quantity": "the largest rise on the whole way from the reactants to the products, any desorption included, in eV", "methods_and_checks": ["Plane-wave PAW DFT on slabs in the DFT code, with no zero-point terms. A learned potential proposed the structures, r²SCAN+rVV10 converged them, and any other method is a single point on those. This sort of step missed our check against measurements. Against 3 measured activation energies of hydrides' and HCl's sticking on Si(001) and Ge(001), with zero-point terms added and the lowest of our mechanisms for each, r²SCAN+rVV10 was off by 0.33 eV on average (98% of their mean size), and too low in each. On the same structures the error was 0.26 eV (77%) in HSE06-D3(BJ), 0.21 eV (62%) in rev-vdW-DF2, 0.19 eV (57%) in RPBE. An apparent activation energy of sticking is only a rough measure of the saddle's energy from the gas. RPBE has no dispersion term, so can put a state that dispersion binds, as it does a large adsorbed molecule, far too high. The methods' agreement is therefore also counted without it."], "members": [{"member": "strained by −3.0% in its plane", "note": "Its own record lists a doubt.", "r²SCAN+rVV10": 0.69, "HSE06-D3(BJ)": 0.62, "rev-vdW-DF2": 0.67, "RPBE": 0.89}, {"member": "strained by −1.5% in its plane", "note": "Its own record lists a doubt.", "r²SCAN+rVV10": 0.62, "HSE06-D3(BJ)": 0.55, "rev-vdW-DF2": 0.6, "RPBE": 0.82}, {"member": "none", "note": "Its own record lists a doubt.", "r²SCAN+rVV10": 0.62, "HSE06-D3(BJ)": 0.58, "rev-vdW-DF2": 0.6, "RPBE": 0.79}, {"member": "strained by +1.5% in its plane", "note": "Its own record lists a doubt.", "r²SCAN+rVV10": 0.65, "HSE06-D3(BJ)": 0.64, "rev-vdW-DF2": 0.64, "RPBE": 0.79}, {"member": "strained by +3.0% in its plane", "note": "Its own record lists a doubt.", "r²SCAN+rVV10": 0.59, "HSE06-D3(BJ)": 0.57, "rev-vdW-DF2": 0.56, "RPBE": 0.72}], "agreement": {"margin": 0.03, "all methods but RPBE": {"on_each_member's_sign": {"agree": 5, "disagree": 0}, "on_each_pair's_order": {"agree": 4, "disagree": 0, "too_close_to_tell": 6}}, "all methods": {"on_each_member's_sign": {"agree": 5, "disagree": 0}, "on_each_pair's_order": {"agree": 4, "disagree": 0, "too_close_to_tell": 6}}, "HSE06-D3(BJ) against r²SCAN+rVV10": {"on_each_member's_sign": {"agree": 5, "disagree": 0}, "on_each_pair's_order": {"agree": 4, "disagree": 0, "too_close_to_tell": 6}, "mean_difference": -0.042, "mean_absolute_difference_as_percent_of_the_mean_size": 6.6, "mean_absolute_difference_in_changes_between_members_as_percent_of_their_mean_size": 73.9}, "rev-vdW-DF2 against r²SCAN+rVV10": {"on_each_member's_sign": {"agree": 5, "disagree": 0}, "on_each_pair's_order": {"agree": 4, "disagree": 0, "too_close_to_tell": 6}, "mean_difference": -0.02, "mean_absolute_difference_as_percent_of_the_mean_size": 3.2, "mean_absolute_difference_in_changes_between_members_as_percent_of_their_mean_size": 17.4}, "RPBE against r²SCAN+rVV10": {"on_each_member's_sign": {"agree": 5, "disagree": 0}, "on_each_pair's_order": {"agree": 5, "disagree": 0, "too_close_to_tell": 5}, "mean_difference": 0.168, "mean_absolute_difference_as_percent_of_the_mean_size": 26.5, "mean_absolute_difference_in_changes_between_members_as_percent_of_their_mean_size": 87.0}}}, {"quantity": "the saddle's energy from the gas, in eV", "methods_and_checks": ["Plane-wave PAW DFT on slabs in the DFT code, with no zero-point terms. A learned potential proposed the structures, r²SCAN+rVV10 converged them, and any other method is a single point on those. This sort of step missed our check against measurements. Against 3 measured activation energies of hydrides' and HCl's sticking on Si(001) and Ge(001), with zero-point terms added and the lowest of our mechanisms for each, r²SCAN+rVV10 was off by 0.33 eV on average (98% of their mean size), and too low in each. On the same structures the error was 0.26 eV (77%) in HSE06-D3(BJ), 0.21 eV (62%) in rev-vdW-DF2, 0.19 eV (57%) in RPBE. An apparent activation energy of sticking is only a rough measure of the saddle's energy from the gas. RPBE has no dispersion term, so can put a state that dispersion binds, as it does a large adsorbed molecule, far too high. The methods' agreement is therefore also counted without it."], "members": [{"member": "strained by −3.0% in its plane", "note": "Its own record lists a doubt.", "r²SCAN+rVV10": -0.01, "HSE06-D3(BJ)": -0.3, "rev-vdW-DF2": 0.0, "RPBE": 0.89}, {"member": "strained by −1.5% in its plane", "note": "Its own record lists a doubt.", "r²SCAN+rVV10": -0.06, "HSE06-D3(BJ)": -0.32, "rev-vdW-DF2": -0.04, "RPBE": 0.84}, {"member": "none", "note": "Its own record lists a doubt.", "r²SCAN+rVV10": -0.09, "HSE06-D3(BJ)": -0.33, "rev-vdW-DF2": -0.08, "RPBE": 0.79}, {"member": "strained by +1.5% in its plane", "note": "Its own record lists a doubt.", "r²SCAN+rVV10": -0.07, "HSE06-D3(BJ)": -0.26, "rev-vdW-DF2": -0.08, "RPBE": 0.76}, {"member": "strained by +3.0% in its plane", "note": "Its own record lists a doubt.", "r²SCAN+rVV10": -0.12, "HSE06-D3(BJ)": -0.32, "rev-vdW-DF2": -0.12, "RPBE": 0.72}], "agreement": {"margin": 0.03, "all methods but RPBE": {"on_each_member's_sign": {"agree": 4, "disagree": 0, "too_close_to_tell": 1}, "on_each_pair's_order": {"agree": 1, "disagree": 2, "too_close_to_tell": 7}}, "all methods": {"on_each_member's_sign": {"agree": 0, "disagree": 5}, "on_each_pair's_order": {"agree": 1, "disagree": 2, "too_close_to_tell": 7}}, "HSE06-D3(BJ) against r²SCAN+rVV10": {"on_each_member's_sign": {"agree": 4, "disagree": 0, "too_close_to_tell": 1}, "on_each_pair's_order": {"agree": 1, "disagree": 1, "too_close_to_tell": 8}, "mean_difference": -0.236, "mean_absolute_difference_as_percent_of_the_mean_size": 337.1, "mean_absolute_difference_in_changes_between_members_as_percent_of_their_mean_size": 104.0}, "rev-vdW-DF2 against r²SCAN+rVV10": {"on_each_member's_sign": {"agree": 4, "disagree": 0, "too_close_to_tell": 1}, "on_each_pair's_order": {"agree": 6, "disagree": 0, "too_close_to_tell": 4}, "mean_difference": 0.006, "mean_absolute_difference_as_percent_of_the_mean_size": 14.3, "mean_absolute_difference_in_changes_between_members_as_percent_of_their_mean_size": 28.0}, "RPBE against r²SCAN+rVV10": {"on_each_member's_sign": {"agree": 0, "disagree": 4, "too_close_to_tell": 1}, "on_each_pair's_order": {"agree": 6, "disagree": 0, "too_close_to_tell": 4}, "mean_difference": 0.87, "mean_absolute_difference_as_percent_of_the_mean_size": 1242.9, "mean_absolute_difference_in_changes_between_members_as_percent_of_their_mean_size": 80.0}}}, {"quantity": "the adsorption energy, in eV", "methods_and_checks": ["Plane-wave PAW DFT on slabs in the DFT code, with no zero-point terms. A learned potential proposed the structures, r²SCAN+rVV10 converged them, and any other method is a single point on those. This sort of step missed our check against measurements. Against 3 measured activation energies of hydrides' and HCl's sticking on Si(001) and Ge(001), with zero-point terms added and the lowest of our mechanisms for each, r²SCAN+rVV10 was off by 0.33 eV on average (98% of their mean size), and too low in each. On the same structures the error was 0.26 eV (77%) in HSE06-D3(BJ), 0.21 eV (62%) in rev-vdW-DF2, 0.19 eV (57%) in RPBE. An apparent activation energy of sticking is only a rough measure of the saddle's energy from the gas. RPBE has no dispersion term, so can put a state that dispersion binds, as it does a large adsorbed molecule, far too high. The methods' agreement is therefore also counted without it."], "members": [{"member": "strained by −3.0% in its plane", "note": "Its own record lists a doubt.", "r²SCAN+rVV10": -0.7, "HSE06-D3(BJ)": -0.92, "rev-vdW-DF2": -0.67, "RPBE": 0.04}, {"member": "strained by −1.5% in its plane", "note": "Its own record lists a doubt.", "r²SCAN+rVV10": -0.68, "HSE06-D3(BJ)": -0.88, "rev-vdW-DF2": -0.65, "RPBE": 0.02}, {"member": "none", "note": "Its own record lists a doubt.", "r²SCAN+rVV10": -0.71, "HSE06-D3(BJ)": -0.92, "rev-vdW-DF2": -0.67, "RPBE": 0.06}, {"member": "strained by +1.5% in its plane", "note": "Its own record lists a doubt.", "r²SCAN+rVV10": -0.72, "HSE06-D3(BJ)": -0.9, "rev-vdW-DF2": -0.71, "RPBE": -0.02}, {"member": "strained by +3.0% in its plane", "note": "Its own record lists a doubt.", "r²SCAN+rVV10": -0.71, "HSE06-D3(BJ)": -0.9, "rev-vdW-DF2": -0.67, "RPBE": 0.07}], "agreement": {"margin": 0.03, "all methods but RPBE": {"on_each_member's_sign": {"agree": 5, "disagree": 0}, "on_each_pair's_order": {"agree": 0, "disagree": 0, "too_close_to_tell": 10}}, "all methods": {"on_each_member's_sign": {"agree": 0, "disagree": 3, "too_close_to_tell": 2}, "on_each_pair's_order": {"agree": 0, "disagree": 1, "too_close_to_tell": 9}}, "HSE06-D3(BJ) against r²SCAN+rVV10": {"on_each_member's_sign": {"agree": 5, "disagree": 0}, "on_each_pair's_order": {"agree": 0, "disagree": 0, "too_close_to_tell": 10}, "mean_difference": -0.2, "mean_absolute_difference_as_percent_of_the_mean_size": 28.4, "mean_absolute_difference_in_changes_between_members_as_percent_of_their_mean_size": null}, "rev-vdW-DF2 against r²SCAN+rVV10": {"on_each_member's_sign": {"agree": 5, "disagree": 0}, "on_each_pair's_order": {"agree": 1, "disagree": 0, "too_close_to_tell": 9}, "mean_difference": 0.03, "mean_absolute_difference_as_percent_of_the_mean_size": 4.3, "mean_absolute_difference_in_changes_between_members_as_percent_of_their_mean_size": null}, "RPBE against r²SCAN+rVV10": {"on_each_member's_sign": {"agree": 0, "disagree": 3, "too_close_to_tell": 2}, "on_each_pair's_order": {"agree": 1, "disagree": 0, "too_close_to_tell": 9}, "mean_difference": 0.738, "mean_absolute_difference_as_percent_of_the_mean_size": 104.8, "mean_absolute_difference_in_changes_between_members_as_percent_of_their_mean_size": null}}}, {"quantity": "the reaction energy, in eV", "methods_and_checks": ["Plane-wave PAW DFT on slabs in the DFT code, with no zero-point terms. A learned potential proposed the structures, r²SCAN+rVV10 converged them, and any other method is a single point on those. This sort of step missed our check against measurements. Against 3 measured activation energies of hydrides' and HCl's sticking on Si(001) and Ge(001), with zero-point terms added and the lowest of our mechanisms for each, r²SCAN+rVV10 was off by 0.33 eV on average (98% of their mean size), and too low in each. On the same structures the error was 0.26 eV (77%) in HSE06-D3(BJ), 0.21 eV (62%) in rev-vdW-DF2, 0.19 eV (57%) in RPBE. An apparent activation energy of sticking is only a rough measure of the saddle's energy from the gas. RPBE has no dispersion term, so can put a state that dispersion binds, as it does a large adsorbed molecule, far too high. The methods' agreement is therefore also counted without it."], "members": [{"member": "strained by −3.0% in its plane", "note": "Its own record lists a doubt.", "r²SCAN+rVV10": -2.51, "HSE06-D3(BJ)": -2.72, "rev-vdW-DF2": -2.29, "RPBE": -1.64}, {"member": "strained by −1.5% in its plane", "note": "Its own record lists a doubt.", "r²SCAN+rVV10": -2.54, "HSE06-D3(BJ)": -2.73, "rev-vdW-DF2": -2.32, "RPBE": -1.69}, {"member": "none", "note": "Its own record lists a doubt.", "r²SCAN+rVV10": -2.57, "HSE06-D3(BJ)": -2.76, "rev-vdW-DF2": -2.36, "RPBE": -1.74}, {"member": "strained by +1.5% in its plane", "note": "Its own record lists a doubt.", "r²SCAN+rVV10": -2.61, "HSE06-D3(BJ)": -2.78, "rev-vdW-DF2": -2.4, "RPBE": -1.82}, {"member": "strained by +3.0% in its plane", "note": "Its own record lists a doubt.", "r²SCAN+rVV10": -2.67, "HSE06-D3(BJ)": -2.75, "rev-vdW-DF2": -2.42, "RPBE": -1.8}], "agreement": {"margin": 0.03, "all methods but RPBE": {"on_each_member's_sign": {"agree": 5, "disagree": 0}, "on_each_pair's_order": {"agree": 3, "disagree": 0, "too_close_to_tell": 7}}, "all methods": {"on_each_member's_sign": {"agree": 5, "disagree": 0}, "on_each_pair's_order": {"agree": 3, "disagree": 0, "too_close_to_tell": 7}}, "HSE06-D3(BJ) against r²SCAN+rVV10": {"on_each_member's_sign": {"agree": 5, "disagree": 0}, "on_each_pair's_order": {"agree": 3, "disagree": 0, "too_close_to_tell": 7}, "mean_difference": -0.168, "mean_absolute_difference_as_percent_of_the_mean_size": 6.5, "mean_absolute_difference_in_changes_between_members_as_percent_of_their_mean_size": 71.8}, "rev-vdW-DF2 against r²SCAN+rVV10": {"on_each_member's_sign": {"agree": 5, "disagree": 0}, "on_each_pair's_order": {"agree": 7, "disagree": 0, "too_close_to_tell": 3}, "mean_difference": 0.222, "mean_absolute_difference_as_percent_of_the_mean_size": 8.6, "mean_absolute_difference_in_changes_between_members_as_percent_of_their_mean_size": 23.1}, "RPBE against r²SCAN+rVV10": {"on_each_member's_sign": {"agree": 5, "disagree": 0}, "on_each_pair's_order": {"agree": 7, "disagree": 0, "too_close_to_tell": 3}, "mean_difference": 0.842, "mean_absolute_difference_as_percent_of_the_mean_size": 32.6, "mean_absolute_difference_in_changes_between_members_as_percent_of_their_mean_size": 51.3}}}]}